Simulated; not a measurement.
{"formula": "Rh3ZnGa2", "space_group": "P-3m1", "property": "orbital make-up of the electronic states", "method": {"name": "r²SCAN, with Löwdin's projections of the states", "program": "our DFT code", "known_error": "In our tests on 61 crystals, our DFT code and VASP agreed within 0.05 eV on a centre and 1 point on a share nine times in ten, but another choice of orbitals often changes a share by 10 to 60% of itself, and typically moves a centre by 0.1 eV, or by 0.3 for an early metal's d and 0.7 for a metal's p."}, "notes": ["Our DFT code projects the states on free atoms' orbitals, made orthogonal by Löwdin's method, and our own script averages over energy, so counts and shares are approximate.", "A shell's centre is the mean energy of the middle 80% of its filled states, over all its element's atoms, and its marks are the means around their 10% and 90% points. Its count includes its share of the bonds, so a formally empty shell has one too.", "In our tests against measurement (in arXiv:1505.05245 and arXiv:2007.11150), r²SCAN put the d states of Zn and Cd 1.6 to 3.2 eV too high.", "Energies are from the Fermi level, and states are counted down to −12 eV, or −17 for Zn 3d, Ga 4s and Ga 4p. A shell may have gaps between its marks, so its centre is a mean and needn't be a level. Weight in a distant band can pull a mark far out, and the centre too.", "Densities of states are of both spins, and are converged to about 5%, except beside narrow peaks and in dips. Those at the Fermi level are averaged over about 0.1 eV, so beside a steep edge they take in its tail.", "The rest of the states lies in shells that aren't named, such as most elements' outer s, or in no orbital, as between the atoms. Most metals' empty p shells aren't projected on, so their neighbours' counts and shares take in part of that weight."], "caution": "The crystal's structure or ground state is in some doubt; see the notes after the results.", "structure": {"cell": {"a": 4.228, "c": 5.188}, "sites": [["Rh", "1a", 0, 0, 0], ["Rh", "2d", "1/3", "2/3", 0.3255], ["Zn", "1b", 0, 0, 0.5], ["Ga", "2d", "1/3", "2/3", 0.8232]], "relaxed_in": "r²SCAN", "starting_structure": "a guess, made by putting other elements into another crystal's structure, and relaxing or resizing it with learned potentials"}, "values": {"filled_shells": {"Rh 4d": {"electrons_per_atom": 8.5, "centre_eV": -2.65, "lower_mark_eV": -5.2, "upper_mark_eV": -1.1}, "Zn 3d": {"electrons_per_atom": 10.0, "centre_eV": -7.3, "lower_mark_eV": -7.6, "upper_mark_eV": -6.3}, "Ga 4s": {"electrons_per_atom": 1.1, "centre_eV": -7.7, "lower_mark_eV": -9.7, "upper_mark_eV": -4.1}, "Ga 4p": {"electrons_per_atom": 2.2, "centre_eV": -4.3, "lower_mark_eV": -7.8, "upper_mark_eV": -1.5}}, "states_at_the_fermi_level_per_eV_per_atom": 0.22, "mean_states_per_eV_per_atom_in_ranges_from_the_fermi_level": {"−1.5 to 0 eV": 0.71, "−0.3 to 0 eV": 0.24, "0 to 0.3 eV": 0.16, "0 to 1.5 eV": 0.34}, "shares_at_the_fermi_level_percent": {"Rh 4d": 77, "Ga 4p": 13, "Ga 4s": 2, "Zn 3d": 1, "the rest": 7}, "states_at_the_fermi_level_per_eV_per_atom_of_its_element": {"Rh 4d": 0.33, "Zn 3d": 0.009, "Ga 4s": 0.016, "Ga 4p": 0.084}}, "ground_state": {"method": "r²SCAN", "program": "our DFT code", "energy_above_hull_meV_per_atom": 0, "magnetic_order": "none"}, "notes_on_the_results": {"notes": ["Within 1.5 eV of the Fermi level the density of states, per eV and atom and averaged over about 0.1 eV, is highest (1.67) at the lower end of that range. Within 1.5 eV of the Fermi level it is lowest (0.14) at +0.25 eV.", "The remaining notes are on the crystal's structure and ground state.", "Learned potentials relaxed some other structures of this formula and put them higher, and DFT didn't calculate them, so one may still be lower."]}, "run_times": {"this_property": ["Our DFT code, r²SCAN single point with density of states (6 atoms, 700 k-points, 4,212-point k-mesh for the density of states): 10 s on 16 vCPUs (AMD EPYC)."]}}